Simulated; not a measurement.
{"formula": "MgHfO3", "space_group": "R3c", "property": "surface energy and band edges", "of": {"face": "(1 0 -1 1)", "terminations": ["O, with Hf at 0.42 Å beneath it as cut", "O, with Mg at 0.38 Å beneath it as cut"]}, "method": {"name": "r²SCAN on a slab", "program": "dft"}, "notes": ["The cut breaks 11.5 Hf–O (2.03 to 2.16 Å) and 11.5 Mg–O (2.05 to 2.20 Å) bonds per nm², for the two new faces together.", "The slab's two sides differ, so its energy and stress are their means, and any pair of numbers is in the order of the terminations.", "The slab is bare and stoichiometric. A learned potential (PET-OMat) chose its cut.", "The values leave out spin–orbit coupling.", "The remaining notes are on the crystal's structure and ground state.", "The gap in r²SCAN is typically 20 to 30% too narrow, by our tests."], "caution": "Some of these results are doubtful; see the notes after them.", "structure": {"cell": {"a": 5.262, "c": 14.206}, "sites": [["Mg", "6a", 0, 0, 0], ["Hf", "6a", 0, 0, 0.2106], ["O", "18b", 0.0345, 0.3618, 0.2739]], "relaxed_in": "r²SCAN", "starting_structure": "a calculated one, made by putting other elements into a structure from the Materials Project or the Crystallography Open Database and relaxing it with the learned potential PET-OMat", "slab": {"atoms": 50, "thickness_A": 21.7, "surface_cell": {"a": 5.26, "b": 5.63, "gamma": 117.9}}}, "values": {"mean_surface_energy_J_per_m2": null, "ionisation_energy_eV": null, "electron_affinity_eV": null}, "ground_state": {"method": "r²SCAN", "program": "dft", "energy_above_hull_meV_per_atom": 32, "magnetic_order": "none"}, "notes_on_the_results": {"notes": ["As cut, the slab has an electric field inside, from a polar cut or from charge that passes between its sides, and it wasn't relaxed. Another termination of this face needn't have one. Such a field tilts a slab's levels, and makes its energy depend on its thickness. So its figures are unreliable, and none is given as a value."], "on_the_method": {"known_error": "None applies, since it gives no value."}}, "run_times": {"this_property": ["The learned potential PET-OMat, first guess at the structure, which DFT may not use (10 atoms): 8 s on 4 vCPUs (Intel Xeon).", "The learned potential PET-OMat, screening and relaxations of candidate slabs, 5 runs (at most 128 atoms): from 98 s (1 face) to 4.6 min (13 faces) on 16 vCPUs, summing to 13 min.", "r²SCAN relaxation in a fixed cell, 2 runs (40 atoms, 9 k-points, cell with vacuum): 2.2 min (5 steps) and 2.2 min (6 steps) on 4 vCPUs (Intel Xeon).", "r²SCAN relaxation in a fixed cell, 2 runs (60 atoms, 9 k-points, cell with vacuum): 40 s (5 steps) and 51 s (7 steps) on 16 vCPUs (AMD EPYC).", "r²SCAN single point, 9 runs: from 9 s (10 atoms, 120 k-points) to 66 s (40 atoms, 12 k-points, cell with vacuum) on 4 vCPUs, summing to 5.9 min.", "r²SCAN single point, 14 runs: from 21 s (50 atoms, 16 k-points, cell with vacuum) to 11 min (120 atoms, 36 k-points, cell with vacuum) on 16 vCPUs (AMD EPYC), summing to 29 min.", "r²SCAN single point with band energies, 2 runs (60 atoms, 12 k-points, bands at 29 k-points, cell with vacuum): 83 s to 1.8 min each on 16 vCPUs (AMD EPYC).", "r²SCAN single point with band energies (10 atoms, 4×4×4 k-mesh, bands at 1 k-point): 8 s on 4 vCPUs (AMD EPYC).", "HSE06 single point with band energies (10 atoms, 4×4×4 k-mesh, bands at 5 k-points): 24 s on 16 vCPUs (Intel Xeon).", "HSE06 single point, 2 runs (40 atoms, 6 k-points, cell with vacuum): 7.6 to 8.6 min each on 16 vCPUs (AMD EPYC).", "Together these used 18 vCPU-hours.", "These runs were for 6 cuts of its faces together."]}}